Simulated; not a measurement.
{"formula": "ZnRh2O4", "space_group": "Fd-3m", "property": "Bader charges", "method": {"name": "r²SCAN, with Bader's analysis of the density", "program": "our DFT code", "known_error": "In our tests on over 100 crystals, our DFT code's and VASP's mean charges of an element differed by 0.01 e in the median, and by about 0.3 e at most, in perchlorates, where our DFT code's match a calculation with all the electrons."}, "notes": ["A Bader charge is not an oxidation state: in a salt it's usually smaller, and in an alloy it also counts how the atoms share the space.", "Our own script averages the atoms' charges, and gives any maximum of the density on a bond between two like atoms of a non-metal or metalloid to those atoms.", "The remaining notes are on the crystal's structure and ground state.", "The gap of an oxide of Zn, Cd, In or tetravalent Sn in r²SCAN is often half the real one."], "structure": {"origin_choice": 2, "cell": {"a": 8.52}, "sites": [["Zn", "8a", 0.125, 0.125, 0.125], ["Rh", "16d", 0.5, 0.5, 0.5], ["O", "32e", 0.2599, 0.2599, 0.2599]], "relaxed_in": "r²SCAN", "starting_structure": "a measured one from the Crystallography Open Database"}, "values": {"mean_charges_e": {"Zn": 1.33, "Rh": 1.36, "O": -1.02}, "mean_basin_volumes_Å3": {"Zn": 11.3, "Rh": 11.5, "O": 10.7}}, "ground_state": {"method": "r²SCAN", "program": "our DFT code", "energy_above_hull_meV_per_atom": 0, "magnetic_order": "none"}, "run_times": {"this_property": ["Our DFT code, r²SCAN single point with Bader charges (14 atoms, 6×6×6 k-mesh): 8 s on 4 vCPUs (AMD EPYC)."]}}